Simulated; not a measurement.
{"formula": "ThOTe", "space_group": "P4/nmm", "property": "relaxed structure and ground state", "method": {"name": "LDA", "program": "dft", "in_general": "The crystal is relaxed with density functional theory in a plane-wave PAW code, using LDA, the local density approximation, with spin. DFT starts from a learned potential's guess (PET-MAD or PET-OMat) where that lies near the starting structure, and from the starting structure too where the guess goes far. A few collinear magnetic orders are tried wherever a moment survives, and the relaxation keeps the starting symmetry unless such an order lowers it. All this is at 0 K, for perfectly ordered crystals, without zero-point energy, spin–orbit coupling, a Hubbard U or long-range dispersion forces.", "caveats": ["Its PAW files were made for PBE, and in tests two programs' LDA formation energies typically differed by 0.01 eV per atom, and by 0.02 in oxides."]}, "notes": ["Thorium has no stable isotope, so this crystal is radioactive."], "values": {"volume_Å3_per_atom": 20.61, "density_g_per_cm3": 10.09, "formation_energy_eV_per_atom": -2.836, "band_gap_eV": 0.0, "magnetic_order": "none"}, "structure": {"origin_choice": 2, "cell": {"a": 4.079, "c": 7.433}, "sites": [["Th", "2c", 0.25, 0.25, 0.1694], ["O", "2a", 0.75, 0.25, 0], ["Te", "2c", 0.25, 0.25, 0.6329]], "relaxed_in": "LDA", "starting_structure": "a measured one from the Crystallography Open Database", "before_relaxation": {"space_group": "P4/nmm", "origin_choice": 2, "cell": {"a": 4.128, "c": 7.558}, "sites": [["Th", "2c", 0.25, 0.25, 0.1708], ["O", "2a", 0.75, 0.25, 0], ["Te", "2c", 0.25, 0.25, 0.6348]]}}, "measured": ["Measured at an unlisted temperature: a = 4.128 Å and c = 7.558 Å (Beck and Dausch, Zeitschrift für anorganische und allgemeine Chemie 571, 162, 1989; COD 1539644). The relaxed volume is 4.0% smaller. In the measured cell, the relaxed fractional coordinates put every atom within 0.02 Å of its measured place."], "notes_on_the_results": {"notes": ["Relaxed ThOTe: space group P4/nmm, 6 atoms in the primitive cell, 20.61 Å³ per atom, 10.09 g/cm³", "Neighbours: Th has 4 O at 2.40 Å and 5 Te (4 at 3.24 and 1 at 3.45 Å) [1 more Te at 3.99 Å]. O has 4 Th at 2.40 Å. Te has 5 Th (4 at 3.24 and 1 at 3.45 Å) and 4 Te at 3.50 Å. The shortest Th–Th distance is 3.83 Å.", "DFT ends in this structure both from the starting structure and from a learned potential's guess.", "Formation energy: −2.836 eV per atom, from fcc Th (space group Fm-3m), O₂ molecules and trigonal Te (space group P3_121).", "Magnetism: no moments. No lower state came from starting with parallel spins.", "Band gap (LDA): none, or under 0.05 eV, as the valence and conduction bands touch or nearly do. The density of states at the Fermi level, averaged over about 0.1 eV, is under 0.02 per eV per atom."]}, "run_times": {"this_calculation": ["LDA single point, 6 runs (6 atoms): from 4 s (64 k-points, spin-polarised) to 13 s (720 k-points) on 4 vCPUs (AMD EPYC), summing to 44 s.", "LDA relaxation, 4 runs (6 atoms): from 9 s (64 k-points, 7 steps) to 20 s (294 k-points, 5 steps) on 4 vCPUs (AMD EPYC), summing to 52 s.", "LDA single point with band energies, 3 runs (6 atoms, 384 k-points): from 4 s (bands at 4 k-points) to 12 s (bands at 160 k-points) on 4 vCPUs (AMD EPYC), summing to 21 s.", "LDA single point with band energies (6 atoms, 384 k-points, bands at 538 k-points): 19 s on 16 vCPUs (Intel Xeon).", "Together these used 13 vCPU-minutes."]}}